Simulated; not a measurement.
{"formula": "Sr(NO3)2", "space_group": "Pa-3", "property": "the elastic constants, and the bulk, shear and Young's moduli", "method": {"name": "small strains, starting from the crystal as relaxed in BLYP", "program": "our DFT code", "run_in": "BLYP", "as_run": ["Our DFT code strained the relaxed crystal, in BLYP."], "in_general": "The cell is strained slightly along each independent direction, its atoms are relaxed, and the elastic constants are read from the stresses, in the ground state's own method and magnetic order. The moduli are Hill's means for a dense polycrystal at 0 K. They say how a perfect crystal gives at first, and nothing of when it yields or breaks. Our DFT code, VASP or ABINIT gives the forces and stresses, and our own scripts fit the constants to them. Outside our DFT code they also relax the atoms, and they correct VASP's stress for its cutoff."}, "notes": ["Our DFT code strained the relaxed crystal, in BLYP."], "structure": {"cell": {"a": 8.03}, "sites": [["Sr", "4a", 0, 0, 0], ["N", "8c", 0.3416, 0.3416, 0.3416], ["O", "24d", 0.03, 0.7315, 0.7859]], "relaxed_in": "BLYP", "starting_structure": "a measured one from the Crystallography Open Database"}, "values": {"bulk_modulus_in_GPa": 25, "shear_modulus_in_GPa": 8, "Young's_modulus_in_GPa": 22}, "notes_on_the_results": {"notes": ["Elastic constants in GPa (atoms relaxed under strains of about 1%): C₁₁ = 32.4, C₁₂ = 20.6, C₄₄ = 10.5.", "A polycrystal, by Hill's mean: bulk modulus 24.6 GPa, shear modulus 8.3 GPa, Young's modulus 22.4 GPa, Poisson's ratio 0.35."]}, "run_times": {"this_calculation": ["Our DFT code, BLYP relaxation in a fixed cell for the elastic constants, 3 runs (36 atoms, 54 k-points): from 4 s (1 step) to 76 s (7 steps) on 16 vCPUs, summing to 1.8 min."]}}